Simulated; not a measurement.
{"material": "amorphous Al₀.₇Ti₀.₃O₁N₀.₄₃ on GaN", "family": "amorphous insulators on GaN and silicon carbide", "design": {"channel": "GaN", "host": "Al", "guest": "Ti", "share": 0.3, "nitrogen": 0.3}, "what": "one periodic stack of amorphous Al₀.₇Ti₀.₃O₁N₀.₄₃ and GaN(0001), with two interfaces", "formula": "Al37Ga120Ti16H18N145O59", "method": "Quenched from the melt with the learned potential PET-MAD, and partly relaxed in r²SCAN with the channel's inner planes held. The barriers use this stack's line-up, HSE06 edges for the channel, and dielectric-dependent PBE0 edges for the vibrating glass. The channel is two mirrored halves, whose backs are capped with hydrogen and face each other across a gap.", "check_against_measurements": {"summary": "Barriers for holes were compared with 18 photoemission values from three groups, mostly of simple oxides on GaN. A change of insulator within one group's values was 0.63 eV off, against 1.03 eV for predicting no change, but among the metal oxides alone it was hardly better than predicting no change. Barriers for electrons failed the same check (1.6 eV off, no better than no change), and oxynitrides, the interface's own dipole and the other properties are unchecked.", "properties": {"barrier for holes": {"bar": "missed, with an error in a change of 0.63 eV, where 0.5 was allowed and predicting no change gives 1.03", "least_change_taken_as_resolved": "0.65 eV"}}, "failed": {"barrier for electrons": "an error in a change of 1.63 eV, against a bar of 0.50 and 1.60 for predicting no change"}}, "known_limit": "Against 12 measured cases on GaN and SiC, ten of this method's conduction edges were within about 0.8 eV, as often high as low. MgO's was about 3 eV too low, and that of an oxide of Al and Ti 1.5 eV too high. So a change in the barrier for electrons between insulators was no better than predicting none.", "caveats": ["By our own rule, a cell is partly crystallised if its cations' strongest Bragg peak is over half a perfect crystal's. Glassy ones have 0.15 to 0.4 of it, and some lie between.", "The hybrid's gaps of these glasses can miss those of real films by about 2 eV either way. Silica's is 9.9 eV against a measured 8.9 (Afanas'ev and Stesmans, 2000), and MgO's barriers on GaN are 2.3 eV for holes and 0.1 for electrons, against a measured 1.2 and 2.8 (Supardan and colleagues, 2019)."], "why_null": "On GaN, this method put the conduction edge about 3 eV too low for MgO, and 1.5 eV too high for an oxide of Al and Ti, so it gives no barrier for electrons for insulators like those.", "against_photoemission": "This very pair wasn't compared. In the check's Al₀.₆₄Ti₀.₃₆O₁.₆₈ on GaN, the insulator's conduction edge over the channel's valence edge is 1.55 eV above one group's measured value, and the barrier for holes is 0.66 eV above one group's measured value. Nitrogen moves the valence edge, and this design may miss by another amount.", "quench_ps": 13.8, "partly_crystallised": false, "strongest_bragg_peak_of_the_cations": 0.177, "barriers_ev": {"electrons": null, "holes": 0.359}, "r2scan_gap_at_one_k_point_ev": 1.805, "largest_force_left_ev_angstrom": 0.074, "structure_from_learned_potential": {"lattice_angstrom": [[9.567, 5.524, 0.0], [-9.567, 5.524, 0.0], [0.0, 0.0, 45.597]], "sites_fractional": [["Ga", 0.9964, 0.4947, 0.6158], ["Ga", 0.1666, 0.8302, 0.6138], ["Ga", 0.9998, 0.9986, 0.6177], ["Ga", 0.161, 0.3288, 0.6137], ["Ga", 0.3247, 0.6569, 0.6157], ["Ga", 0.333, 0.1697, 0.6116], ["Ga", 0.4969, 0.4977, 0.6144], ["Ga", 0.6591, 0.8312, 0.6165], ["Ga", 0.4974, 0.0006, 0.6167], ["Ga", 0.6669, 0.3328, 0.614], ["Ga", 0.8306, 0.6663, 0.613], ["Ga", 0.8282, 0.1598, 0.6169], ["N", 0.1623, 0.6619, 0.6012], ["N", 0.3324, 1.0, 0.6012], ["N", 0.1628, 0.1629, 0.6007], ["N", 0.3291, 0.4942, 0.6004], ["N", 0.4912, 0.8304, 0.602], ["N", 0.5021, 0.3352, 0.6002], ["N", 0.6632, 0.667, 0.6015], ["N", 0.8312, 0.9916, 0.6017], ["N", 0.6635, 0.1642, 0.6015], ["N", 0.8319, 0.4988, 0.6008], ["N", 0.0007, 0.8342, 0.6014], ["N", 0.9932, 0.328, 0.6008], ["Ga", 0.166, 0.6654, 0.5583], ["Ga", 0.3339, 0.9995, 0.5581], ["Ga", 0.165, 0.1658, 0.558], ["Ga", 0.3327, 0.4994, 0.558], ["Ga", 0.499, 0.8331, 0.5589], ["Ga", 0.501, 0.3344, 0.5576], ["Ga", 0.6661, 0.6675, 0.5584], ["Ga", 0.8333, 0.9987, 0.5591], ["Ga", 0.6667, 0.166, 0.5586], ["Ga", 0.8337, 0.4997, 0.5581], ["Ga", 0.0004, 0.8347, 0.5584], ["Ga", 0.9983, 0.3322, 0.5584], ["N", 0.0, 0.5, 0.5443], ["N", 0.1667, 0.8333, 0.5443], ["N", 0.0, 0.0, 0.5443], ["N", 0.1667, 0.3333, 0.5443], ["N", 0.3333, 0.6667, 0.5443], ["N", 0.3333, 0.1667, 0.5443], ["N", 0.5, 0.5, 0.5443], ["N", 0.6667, 0.8333, 0.5443], ["N", 0.5, 0.0, 0.5443], ["N", 0.6667, 0.3333, 0.5443], ["N", 0.8333, 0.6667, 0.5443], ["N", 0.8333, 0.1667, 0.5443], ["Ga", 0.0, 0.5, 0.5014], ["Ga", 0.1667, 0.8333, 0.5014], ["Ga", 0.0, 0.0, 0.5014], ["Ga", 0.1667, 0.3333, 0.5014], ["Ga", 0.3333, 0.6667, 0.5014], ["Ga", 0.3333, 0.1667, 0.5014], ["Ga", 0.5, 0.5, 0.5014], ["Ga", 0.6667, 0.8333, 0.5014], ["Ga", 0.5, 0.0, 0.5014], ["Ga", 0.6667, 0.3333, 0.5014], ["Ga", 0.8333, 0.6667, 0.5014], ["Ga", 0.8333, 0.1667, 0.5014], ["N", 0.1667, 0.6667, 0.4874], ["N", 0.3333, 1.0, 0.4874], ["N", 0.1667, 0.1667, 0.4874], ["N", 0.3333, 0.5, 0.4874], ["N", 0.5, 0.8333, 0.4874], ["N", 0.5, 0.3333, 0.4874], ["N", 0.6667, 0.6667, 0.4874], ["N", 0.8333, 1.0, 0.4874], ["N", 0.6667, 0.1667, 0.4874], ["N", 0.8333, 0.5, 0.4874], ["N", 0.0, 0.8333, 0.4874], ["N", 1.0, 0.3333, 0.4874], ["Ga", 0.1667, 0.6667, 0.4445], ["Ga", 0.3333, 1.0, 0.4445], ["Ga", 0.1667, 0.1667, 0.4445], ["Ga", 0.3333, 0.5, 0.4445], ["Ga", 0.5, 0.8333, 0.4445], ["Ga", 0.5, 0.3333, 0.4445], ["Ga", 0.6667, 0.6667, 0.4445], ["Ga", 0.8333, 1.0, 0.4445], ["Ga", 0.6667, 0.1667, 0.4445], ["Ga", 0.8333, 0.5, 0.4445], ["Ga", 0.0, 0.8333, 0.4445], ["Ga", 1.0, 0.3333, 0.4445], ["N", 0.0, 0.5, 0.4304], ["N", 0.1667, 0.8333, 0.4304], ["N", 0.0, 0.0, 0.4304], ["N", 0.1667, 0.3333, 0.4304], ["N", 0.3333, 0.6667, 0.4304], ["N", 0.3333, 0.1667, 0.4304], ["N", 0.5, 0.5, 0.4304], ["N", 0.6667, 0.8333, 0.4304], ["N", 0.5, 0.0, 0.4304], ["N", 0.6667, 0.3333, 0.4304], ["N", 0.8333, 0.6667, 0.4304], ["N", 0.8333, 0.1667, 0.4304], ["Ga", 0.0, 0.5, 0.3875], ["Ga", 0.1667, 0.8333, 0.3875], ["Ga", 0.0, 0.0, 0.3875], ["Ga", 0.1667, 0.3333, 0.3875], ["Ga", 0.3333, 0.6667, 0.3875], ["Ga", 0.3333, 0.1667, 0.3875], ["Ga", 0.5, 0.5, 0.3875], ["Ga", 0.6667, 0.8333, 0.3875], ["Ga", 0.5, 0.0, 0.3875], ["Ga", 0.6667, 0.3333, 0.3875], ["Ga", 0.8333, 0.6667, 0.3875], ["Ga", 0.8333, 0.1667, 0.3875], ["N", 0.1667, 0.6667, 0.3735], ["N", 0.3333, 1.0, 0.3735], ["N", 0.1667, 0.1667, 0.3735], ["N", 0.3333, 0.5, 0.3735], ["N", 0.5, 0.8333, 0.3735], ["N", 0.5, 0.3333, 0.3735], ["N", 0.6667, 0.6667, 0.3735], ["N", 0.8333, 1.0, 0.3735], ["N", 0.6667, 0.1667, 0.3735], ["N", 0.8333, 0.5, 0.3735], ["N", 0.0, 0.8333, 0.3735], ["N", 1.0, 0.3333, 0.3735], ["H", 0.3333, 1.0, 0.3511], ["H", 0.1667, 0.1667, 0.3511], ["H", 0.3333, 0.5, 0.3511], ["H", 0.5, 0.8333, 0.3511], ["H", 0.6667, 0.6667, 0.3511], ["H", 0.6667, 0.1667, 0.3511], ["H", 0.8333, 0.5, 0.3511], ["H", 0.0, 0.8333, 0.3511], ["H", 1.0, 0.3333, 0.3511], ["Ga", 0.0077, 0.512, 0.999], ["Ga", 0.1732, 0.8421, 0.9989], ["Ga", 0.9948, 0.9958, 0.0002], ["Ga", 0.1748, 0.3427, 0.997], ["Ga", 0.3382, 0.6737, 0.0041], ["Ga", 0.3434, 0.1694, 0.001], ["Ga", 0.5037, 0.506, 0.9968], ["Ga", 0.6693, 0.8349, 0.0032], ["Ga", 0.5086, 0.0052, 0.0015], ["Ga", 0.6746, 0.3317, 0.9997], ["Ga", 0.8326, 0.665, 0.0006], ["Ga", 0.8413, 0.1689, 0.997], ["N", 0.1701, 0.6748, 0.0144], ["N", 0.3387, 0.0035, 0.0152], ["N", 0.169, 0.1681, 0.0112], ["N", 0.3375, 0.5028, 0.0143], ["N", 0.5049, 0.8383, 0.0165], ["N", 0.5088, 0.3404, 0.0128], ["N", 0.6683, 0.6664, 0.0145], ["N", 0.8364, 0.0039, 0.015], ["N", 0.6769, 0.1695, 0.0147], ["N", 0.8379, 0.5016, 0.0142], ["N", 0.0011, 0.8321, 0.0137], ["N", 0.0069, 0.3415, 0.0116], ["Ga", 0.1662, 0.6676, 0.0571], ["Ga", 0.3338, 0.0, 0.0574], ["Ga", 0.1668, 0.1672, 0.0558], ["Ga", 0.334, 0.4992, 0.0568], ["Ga", 0.5008, 0.8346, 0.0583], ["Ga", 0.502, 0.3352, 0.0562], ["Ga", 0.6662, 0.6655, 0.057], ["Ga", 0.8338, 0.0013, 0.0573], ["Ga", 0.6687, 0.1673, 0.0569], ["Ga", 0.8339, 0.4999, 0.0568], ["Ga", 0.0001, 0.8328, 0.0567], ["Ga", 0.0007, 0.3343, 0.0555], ["N", 0.0, 0.5, 0.071], ["N", 0.1667, 0.8333, 0.071], ["N", 0.0, 0.0, 0.071], ["N", 0.1667, 0.3333, 0.071], ["N", 0.3333, 0.6667, 0.071], ["N", 0.3333, 0.1667, 0.071], ["N", 0.5, 0.5, 0.071], ["N", 0.6667, 0.8333, 0.071], ["N", 0.5, 0.0, 0.071], ["N", 0.6667, 0.3333, 0.071], ["N", 0.8333, 0.6667, 0.071], ["N", 0.8333, 0.1667, 0.071], ["Ga", 0.0, 0.5, 0.1139], ["Ga", 0.1667, 0.8333, 0.1139], ["Ga", 0.0, 0.0, 0.1139], ["Ga", 0.1667, 0.3333, 0.1139], ["Ga", 0.3333, 0.6667, 0.1139], ["Ga", 0.3333, 0.1667, 0.1139], ["Ga", 0.5, 0.5, 0.1139], ["Ga", 0.6667, 0.8333, 0.1139], ["Ga", 0.5, 0.0, 0.1139], ["Ga", 0.6667, 0.3333, 0.1139], ["Ga", 0.8333, 0.6667, 0.1139], ["Ga", 0.8333, 0.1667, 0.1139], ["N", 0.1667, 0.6667, 0.128], ["N", 0.3333, 1.0, 0.128], ["N", 0.1667, 0.1667, 0.128], ["N", 0.3333, 0.5, 0.128], ["N", 0.5, 0.8333, 0.128], ["N", 0.5, 0.3333, 0.128], ["N", 0.6667, 0.6667, 0.128], ["N", 0.8333, 1.0, 0.128], ["N", 0.6667, 0.1667, 0.128], ["N", 0.8333, 0.5, 0.128], ["N", 0.0, 0.8333, 0.128], ["N", 1.0, 0.3333, 0.128], ["Ga", 0.1667, 0.6667, 0.1709], ["Ga", 0.3333, 1.0, 0.1709], ["Ga", 0.1667, 0.1667, 0.1709], ["Ga", 0.3333, 0.5, 0.1709], ["Ga", 0.5, 0.8333, 0.1709], ["Ga", 0.5, 0.3333, 0.1709], ["Ga", 0.6667, 0.6667, 0.1709], ["Ga", 0.8333, 1.0, 0.1709], ["Ga", 0.6667, 0.1667, 0.1709], ["Ga", 0.8333, 0.5, 0.1709], ["Ga", 0.0, 0.8333, 0.1709], ["Ga", 1.0, 0.3333, 0.1709], ["N", 0.0, 0.5, 0.1849], ["N", 0.1667, 0.8333, 0.1849], ["N", 0.0, 0.0, 0.1849], ["N", 0.1667, 0.3333, 0.1849], ["N", 0.3333, 0.6667, 0.1849], ["N", 0.3333, 0.1667, 0.1849], ["N", 0.5, 0.5, 0.1849], ["N", 0.6667, 0.8333, 0.1849], ["N", 0.5, 0.0, 0.1849], ["N", 0.6667, 0.3333, 0.1849], ["N", 0.8333, 0.6667, 0.1849], ["N", 0.8333, 0.1667, 0.1849], ["Ga", 0.0, 0.5, 0.2278], ["Ga", 0.1667, 0.8333, 0.2278], ["Ga", 0.0, 0.0, 0.2278], ["Ga", 0.1667, 0.3333, 0.2278], ["Ga", 0.3333, 0.6667, 0.2278], ["Ga", 0.3333, 0.1667, 0.2278], ["Ga", 0.5, 0.5, 0.2278], ["Ga", 0.6667, 0.8333, 0.2278], ["Ga", 0.5, 0.0, 0.2278], ["Ga", 0.6667, 0.3333, 0.2278], ["Ga", 0.8333, 0.6667, 0.2278], ["Ga", 0.8333, 0.1667, 0.2278], ["N", 0.1667, 0.6667, 0.2419], ["N", 0.3333, 1.0, 0.2419], ["N", 0.1667, 0.1667, 0.2419], ["N", 0.3333, 0.5, 0.2419], ["N", 0.5, 0.8333, 0.2419], ["N", 0.5, 0.3333, 0.2419], ["N", 0.6667, 0.6667, 0.2419], ["N", 0.8333, 1.0, 0.2419], ["N", 0.6667, 0.1667, 0.2419], ["N", 0.8333, 0.5, 0.2419], ["N", 0.0, 0.8333, 0.2419], ["N", 1.0, 0.3333, 0.2419], ["H", 0.3333, 1.0, 0.2642], ["H", 0.1667, 0.1667, 0.2642], ["H", 0.3333, 0.5, 0.2642], ["H", 0.5, 0.8333, 0.2642], ["H", 0.6667, 0.6667, 0.2642], ["H", 0.6667, 0.1667, 0.2642], ["H", 0.8333, 0.5, 0.2642], ["H", 0.0, 0.8333, 0.2642], ["H", 1.0, 0.3333, 0.2642], ["N", 0.1431, 0.3749, 0.7581], ["Ti", 0.4653, 0.6287, 0.6755], ["O", 0.1292, 0.219, 0.8631], ["O", 0.8151, 0.4302, 0.7111], ["O", 0.9166, 0.0546, 0.904], ["N", 0.8669, 0.5678, 0.8129], ["N", 0.0248, 0.3288, 0.9031], ["Al", 0.9497, 0.8726, 0.7557], ["N", 0.2911, 0.0262, 0.6966], ["Al", 0.2362, 0.1749, 0.8852], ["O", 0.1355, 0.9736, 0.7517], ["O", 0.9451, 0.9464, 0.9605], ["O", 0.3684, 0.6266, 0.7607], ["O", 0.3544, 0.201, 0.6527], ["N", 0.2033, 0.3694, 0.9543], ["Ti", 0.3627, 0.8194, 0.8864], ["O", 0.2927, 0.6038, 0.6551], ["O", 0.457, 0.7036, 0.8152], ["N", 0.1623, 0.1206, 0.9233], ["O", 0.6452, 0.8519, 0.7573], ["Al", 0.7135, 0.3697, 0.8922], ["N", 0.1258, 0.8603, 0.8065], ["O", 0.6659, 0.2089, 0.9056], ["Al", 0.9732, 0.1515, 0.6723], ["O", 0.1118, 0.5516, 0.7122], ["O", 0.6633, 0.4311, 0.7584], ["Al", 0.5114, 0.8418, 0.9466], ["N", 0.8535, 0.1525, 0.9554], ["O", 0.0073, 0.5696, 0.9586], ["O", 0.1733, 0.6589, 0.9055], ["O", 0.377, 0.7956, 0.7016], ["O", 0.4974, 0.2538, 0.8005], ["N", 0.67, 0.1713, 0.7585], ["Ti", 0.7924, 0.9433, 0.9329], ["O", 0.0107, 0.4874, 0.8551], ["Al", 0.6492, 0.0155, 0.8446], ["O", 0.3025, 0.5008, 0.7047], ["Al", 0.2074, 0.1148, 0.6766], ["Al", 0.3527, 0.5563, 0.9438], ["N", 0.4892, 0.5127, 0.9546], ["Al", 0.3388, 0.7695, 0.8173], ["O", 0.4993, 0.5167, 0.6546], ["O", 0.5993, 0.8141, 0.6568], ["Ti", 0.031, 0.2261, 0.9335], ["Al", 0.7067, 0.0365, 0.7475], ["Al", 0.6743, 0.3083, 0.7348], ["O", 0.9168, 0.6959, 0.7542], ["Ti", 0.4961, 0.1873, 0.6738], ["Al", 0.2368, 0.9008, 0.773], ["O", 0.4384, 0.7035, 0.9156], ["Al", 0.0376, 0.4918, 0.8929], ["N", 0.3823, 0.326, 0.9017], ["Al", 0.4986, 0.2164, 0.8386], ["N", 0.9818, 0.4768, 0.6577], ["Al", 0.965, 0.1858, 0.8765], ["N", 0.1876, 0.8789, 0.9574], ["Al", 0.8929, 0.7856, 0.8858], ["O", 0.5273, 0.2444, 0.7113], ["Ti", 0.1178, 0.4418, 0.6791], ["N", 0.0279, 0.0033, 0.6615], ["Al", 0.2525, 0.498, 0.7866], ["O", 0.0111, 0.281, 0.7007], ["O", 0.6627, 0.4834, 0.9127], ["N", 0.8504, 0.839, 0.7927], ["O", 0.3514, 0.6939, 0.9639], ["O", 0.8776, 0.1093, 0.764], ["O", 0.6477, 0.8172, 0.963], ["Al", 0.6475, 0.986, 0.672], ["O", 0.1896, 0.5995, 0.8064], ["Al", 0.536, 0.4511, 0.8838], ["Al", 0.8239, 0.5433, 0.7746], ["O", 0.361, 0.953, 0.9079], ["O", 0.6646, 0.3432, 0.6564], ["O", 0.281, 0.8286, 0.8499], ["Al", 0.4588, 0.556, 0.8295], ["Ti", 0.2934, 0.6582, 0.7288], ["O", 0.9387, 0.4803, 0.7624], ["Al", 0.0049, 0.82, 0.67], ["O", 0.7913, 0.6151, 0.9605], ["N", 0.9482, 0.3078, 0.8033], ["Ti", 0.9459, 0.7825, 0.8204], ["N", 0.6211, 0.3776, 0.8585], ["Al", 0.8306, 0.4884, 0.9445], ["O", 0.9842, 0.6991, 0.6979], ["Al", 0.522, 0.1032, 0.7869], ["Ti", 0.9952, 0.4905, 0.817], ["Ti", 0.0165, 0.6296, 0.731], ["O", 0.1686, 0.8325, 0.6551], ["O", 0.3855, 0.0676, 0.7596], ["O", 0.3859, 0.1733, 0.9601], ["Ti", 0.3317, 0.2905, 0.9392], ["O", 0.8843, 0.4852, 0.9072], ["Ti", 0.2997, 0.1178, 0.7322], ["Al", 0.6637, 0.616, 0.9366], ["O", 0.1279, 0.2976, 0.6539], ["Al", 0.5746, 0.742, 0.887], ["O", 0.0602, 0.1214, 0.8091], ["O", 0.6853, 0.9781, 0.7099], ["O", 0.5753, 0.6703, 0.7074], ["Al", 0.2569, 0.3586, 0.7306], ["N", 0.3059, 0.1357, 0.8484], ["O", 0.192, 0.75, 0.748], ["O", 0.8057, 0.6837, 0.8549], ["Al", 0.6859, 0.1445, 0.9392], ["O", 0.8736, 0.8839, 0.7235], ["N", 0.5923, 0.5567, 0.8041], ["Al", 0.0769, 0.9446, 0.9387], ["O", 0.6479, 0.9658, 0.9212], ["N", 0.8101, 0.1121, 0.6561], ["O", 0.2999, 0.4057, 0.8148], ["Al", 0.2098, 0.226, 0.8293], ["Al", 0.3682, 0.0129, 0.945], ["O", 0.2137, 0.2095, 0.7085], ["O", 0.6957, 0.953, 0.8119], ["O", 0.7232, 0.3227, 0.9603], ["Al", 0.6997, 0.827, 0.7209], ["Al", 0.3211, 0.892, 0.6793], ["O", 0.0362, 0.8893, 0.8595], ["Ti", 0.8967, 0.1134, 0.8066], ["O", 0.8362, 0.1229, 0.8495], ["N", 0.5169, 0.0059, 0.9603], ["N", 0.7368, 0.7691, 0.9092], ["Ti", 0.6593, 0.7852, 0.7935], ["O", 0.8556, 0.671, 0.6534], ["O", 0.5707, 0.108, 0.8288], ["N", 0.5134, 0.582, 0.8664], ["O", 0.3924, 0.9082, 0.7926], ["Al", 0.7049, 0.5328, 0.8335], ["Al", 0.2026, 0.9398, 0.8425], ["Ti", 0.8451, 0.5022, 0.6737], ["O", 0.0038, 0.7898, 0.9155], ["N", 0.4965, 0.0171, 0.6603], ["Al", 0.1046, 0.7187, 0.934], ["Al", 0.5121, 0.3961, 0.7789], ["O", 0.3744, 0.3271, 0.7525], ["Ti", 0.9584, 0.3123, 0.7614], ["N", 0.5352, 0.8705, 0.8687]]}, "structure_after_r2scan": {"lattice_angstrom": [[9.567, 5.524, 0.0], [-9.567, 5.524, 0.0], [0.0, 0.0, 45.597]], "sites_fractional": [["Ga", 0.9959, 0.4944, 0.6161], ["Ga", 0.1665, 0.8298, 0.6141], ["Ga", 0.9996, 0.9981, 0.6178], ["Ga", 0.1606, 0.3287, 0.6139], ["Ga", 0.3243, 0.6563, 0.6158], ["Ga", 0.3325, 0.1692, 0.6119], ["Ga", 0.4963, 0.4974, 0.6147], ["Ga", 0.6584, 0.8306, 0.6169], ["Ga", 0.4967, 0.0006, 0.617], ["Ga", 0.6663, 0.3326, 0.6142], ["Ga", 0.8305, 0.6658, 0.613], ["Ga", 0.8275, 0.159, 0.6171], ["N", 0.162, 0.6616, 0.6012], ["N", 0.3319, 0.9998, 0.6012], ["N", 0.1626, 0.1629, 0.6008], ["N", 0.3289, 0.4938, 0.6004], ["N", 0.491, 0.8302, 0.6022], ["N", 0.5014, 0.3349, 0.6003], ["N", 0.6629, 0.6668, 0.6017], ["N", 0.8307, 0.991, 0.6017], ["N", 0.6632, 0.1642, 0.6016], ["N", 0.8315, 0.4984, 0.6008], ["N", 0.0007, 0.8338, 0.6014], ["N", 0.993, 0.3278, 0.6009], ["Ga", 0.1661, 0.6655, 0.5585], ["Ga", 0.334, 0.9996, 0.5583], ["Ga", 0.165, 0.1658, 0.5581], ["Ga", 0.3326, 0.4993, 0.5581], ["Ga", 0.4988, 0.8332, 0.5591], ["Ga", 0.501, 0.3344, 0.5578], ["Ga", 0.6661, 0.6677, 0.5586], ["Ga", 0.8332, 0.9985, 0.5592], ["Ga", 0.6666, 0.1659, 0.5588], ["Ga", 0.8336, 0.4996, 0.5582], ["Ga", 0.0005, 0.8347, 0.5585], ["Ga", 0.9983, 0.3323, 0.5586], ["N", 0.0, 0.5, 0.5443], ["N", 0.1667, 0.8333, 0.5443], ["N", 0.0, 0.0, 0.5443], ["N", 0.1667, 0.3333, 0.5443], ["N", 0.3333, 0.6667, 0.5443], ["N", 0.3333, 0.1667, 0.5443], ["N", 0.5, 0.5, 0.5443], ["N", 0.6667, 0.8333, 0.5443], ["N", 0.5, 0.0, 0.5443], ["N", 0.6667, 0.3333, 0.5443], ["N", 0.8333, 0.6667, 0.5443], ["N", 0.8333, 0.1667, 0.5443], ["Ga", 0.0, 0.5, 0.5014], ["Ga", 0.1667, 0.8333, 0.5014], ["Ga", 0.0, 0.0, 0.5014], ["Ga", 0.1667, 0.3333, 0.5014], ["Ga", 0.3333, 0.6667, 0.5014], ["Ga", 0.3333, 0.1667, 0.5014], ["Ga", 0.5, 0.5, 0.5014], ["Ga", 0.6667, 0.8333, 0.5014], ["Ga", 0.5, 0.0, 0.5014], ["Ga", 0.6667, 0.3333, 0.5014], ["Ga", 0.8333, 0.6667, 0.5014], ["Ga", 0.8333, 0.1667, 0.5014], ["N", 0.1667, 0.6667, 0.4874], ["N", 0.3333, 1.0, 0.4874], ["N", 0.1667, 0.1667, 0.4874], ["N", 0.3333, 0.5, 0.4874], ["N", 0.5, 0.8333, 0.4874], ["N", 0.5, 0.3333, 0.4874], ["N", 0.6667, 0.6667, 0.4874], ["N", 0.8333, 1.0, 0.4874], ["N", 0.6667, 0.1667, 0.4874], ["N", 0.8333, 0.5, 0.4874], ["N", 0.0, 0.8333, 0.4874], ["N", 1.0, 0.3333, 0.4874], ["Ga", 0.1667, 0.6667, 0.4445], ["Ga", 0.3333, 1.0, 0.4445], ["Ga", 0.1667, 0.1667, 0.4445], ["Ga", 0.3333, 0.5, 0.4445], ["Ga", 0.5, 0.8333, 0.4445], ["Ga", 0.5, 0.3333, 0.4445], ["Ga", 0.6667, 0.6667, 0.4445], ["Ga", 0.8333, 1.0, 0.4445], ["Ga", 0.6667, 0.1667, 0.4445], ["Ga", 0.8333, 0.5, 0.4445], ["Ga", 0.0, 0.8333, 0.4445], ["Ga", 1.0, 0.3333, 0.4445], ["N", 0.0, 0.5, 0.4304], ["N", 0.1667, 0.8333, 0.4304], ["N", 0.0, 0.0, 0.4304], ["N", 0.1667, 0.3333, 0.4304], ["N", 0.3333, 0.6667, 0.4304], ["N", 0.3333, 0.1667, 0.4304], ["N", 0.5, 0.5, 0.4304], ["N", 0.6667, 0.8333, 0.4304], ["N", 0.5, 0.0, 0.4304], ["N", 0.6667, 0.3333, 0.4304], ["N", 0.8333, 0.6667, 0.4304], ["N", 0.8333, 0.1667, 0.4304], ["Ga", 0.0, 0.5, 0.3875], ["Ga", 0.1667, 0.8333, 0.3875], ["Ga", 0.0, 0.0, 0.3875], ["Ga", 0.1667, 0.3333, 0.3875], ["Ga", 0.3333, 0.6667, 0.3875], ["Ga", 0.3333, 0.1667, 0.3875], ["Ga", 0.5, 0.5, 0.3875], ["Ga", 0.6667, 0.8333, 0.3875], ["Ga", 0.5, 0.0, 0.3875], ["Ga", 0.6667, 0.3333, 0.3875], ["Ga", 0.8333, 0.6667, 0.3875], ["Ga", 0.8333, 0.1667, 0.3875], ["N", 0.1667, 0.6667, 0.3735], ["N", 0.3333, 1.0, 0.3735], ["N", 0.1667, 0.1667, 0.3735], ["N", 0.3333, 0.5, 0.3735], ["N", 0.5, 0.8333, 0.3735], ["N", 0.5, 0.3333, 0.3735], ["N", 0.6667, 0.6667, 0.3735], ["N", 0.8333, 1.0, 0.3735], ["N", 0.6667, 0.1667, 0.3735], ["N", 0.8333, 0.5, 0.3735], ["N", 0.0, 0.8333, 0.3735], ["N", 1.0, 0.3333, 0.3735], ["H", 0.3333, 1.0, 0.3511], ["H", 0.1667, 0.1667, 0.3511], ["H", 0.3333, 0.5, 0.3511], ["H", 0.5, 0.8333, 0.3511], ["H", 0.6667, 0.6667, 0.3511], ["H", 0.6667, 0.1667, 0.3511], ["H", 0.8333, 0.5, 0.3511], ["H", 0.0, 0.8333, 0.3511], ["H", 1.0, 0.3333, 0.3511], ["Ga", 0.0064, 0.5118, 0.9994], ["Ga", 0.1717, 0.8418, 0.9991], ["Ga", 0.9934, 0.9951, 0.0003], ["Ga", 0.1736, 0.3424, 0.9971], ["Ga", 0.337, 0.6734, 0.0043], ["Ga", 0.3424, 0.1694, 0.0011], ["Ga", 0.5021, 0.5057, 0.997], ["Ga", 0.6683, 0.8347, 0.0033], ["Ga", 0.507, 0.0048, 0.0015], ["Ga", 0.673, 0.3311, 0.9999], ["Ga", 0.8308, 0.6642, 0.0007], ["Ga", 0.8403, 0.1692, 0.9972], ["N", 0.1692, 0.6747, 0.0145], ["N", 0.3377, 0.0035, 0.0152], ["N", 0.1682, 0.1678, 0.0112], ["N", 0.3365, 0.5027, 0.0144], ["N", 0.5042, 0.8382, 0.0165], ["N", 0.5075, 0.34, 0.0129], ["N", 0.6671, 0.6662, 0.0145], ["N", 0.8355, 0.0036, 0.015], ["N", 0.6754, 0.1691, 0.0147], ["N", 0.8366, 0.5012, 0.0143], ["N", 0.9996, 0.8316, 0.0137], ["N", 0.006, 0.3414, 0.0118], ["Ga", 0.166, 0.6677, 0.0572], ["Ga", 0.3338, 0.0, 0.0574], ["Ga", 0.1667, 0.1672, 0.0558], ["Ga", 0.3338, 0.4992, 0.0568], ["Ga", 0.5008, 0.8346, 0.0582], ["Ga", 0.5019, 0.3353, 0.0562], ["Ga", 0.6661, 0.6656, 0.057], ["Ga", 0.8337, 0.0014, 0.0572], ["Ga", 0.6684, 0.1671, 0.0569], ["Ga", 0.8337, 0.4998, 0.0569], ["Ga", 0.9999, 0.8327, 0.0567], ["Ga", 0.0007, 0.3343, 0.0556], ["N", 0.0, 0.5, 0.071], ["N", 0.1667, 0.8333, 0.071], ["N", 0.0, 0.0, 0.071], ["N", 0.1667, 0.3333, 0.071], ["N", 0.3333, 0.6667, 0.071], ["N", 0.3333, 0.1667, 0.071], ["N", 0.5, 0.5, 0.071], ["N", 0.6667, 0.8333, 0.071], ["N", 0.5, 0.0, 0.071], ["N", 0.6667, 0.3333, 0.071], ["N", 0.8333, 0.6667, 0.071], ["N", 0.8333, 0.1667, 0.071], ["Ga", 0.0, 0.5, 0.1139], ["Ga", 0.1667, 0.8333, 0.1139], ["Ga", 0.0, 0.0, 0.1139], ["Ga", 0.1667, 0.3333, 0.1139], ["Ga", 0.3333, 0.6667, 0.1139], ["Ga", 0.3333, 0.1667, 0.1139], ["Ga", 0.5, 0.5, 0.1139], ["Ga", 0.6667, 0.8333, 0.1139], ["Ga", 0.5, 0.0, 0.1139], ["Ga", 0.6667, 0.3333, 0.1139], ["Ga", 0.8333, 0.6667, 0.1139], ["Ga", 0.8333, 0.1667, 0.1139], ["N", 0.1667, 0.6667, 0.128], ["N", 0.3333, 1.0, 0.128], ["N", 0.1667, 0.1667, 0.128], ["N", 0.3333, 0.5, 0.128], ["N", 0.5, 0.8333, 0.128], ["N", 0.5, 0.3333, 0.128], ["N", 0.6667, 0.6667, 0.128], ["N", 0.8333, 1.0, 0.128], ["N", 0.6667, 0.1667, 0.128], ["N", 0.8333, 0.5, 0.128], ["N", 0.0, 0.8333, 0.128], ["N", 1.0, 0.3333, 0.128], ["Ga", 0.1667, 0.6667, 0.1709], ["Ga", 0.3333, 1.0, 0.1709], ["Ga", 0.1667, 0.1667, 0.1709], ["Ga", 0.3333, 0.5, 0.1709], ["Ga", 0.5, 0.8333, 0.1709], ["Ga", 0.5, 0.3333, 0.1709], ["Ga", 0.6667, 0.6667, 0.1709], ["Ga", 0.8333, 1.0, 0.1709], ["Ga", 0.6667, 0.1667, 0.1709], ["Ga", 0.8333, 0.5, 0.1709], ["Ga", 0.0, 0.8333, 0.1709], ["Ga", 1.0, 0.3333, 0.1709], ["N", 0.0, 0.5, 0.1849], ["N", 0.1667, 0.8333, 0.1849], ["N", 0.0, 0.0, 0.1849], ["N", 0.1667, 0.3333, 0.1849], ["N", 0.3333, 0.6667, 0.1849], ["N", 0.3333, 0.1667, 0.1849], ["N", 0.5, 0.5, 0.1849], ["N", 0.6667, 0.8333, 0.1849], ["N", 0.5, 0.0, 0.1849], ["N", 0.6667, 0.3333, 0.1849], ["N", 0.8333, 0.6667, 0.1849], ["N", 0.8333, 0.1667, 0.1849], ["Ga", 0.0, 0.5, 0.2278], ["Ga", 0.1667, 0.8333, 0.2278], ["Ga", 0.0, 0.0, 0.2278], ["Ga", 0.1667, 0.3333, 0.2278], ["Ga", 0.3333, 0.6667, 0.2278], ["Ga", 0.3333, 0.1667, 0.2278], ["Ga", 0.5, 0.5, 0.2278], ["Ga", 0.6667, 0.8333, 0.2278], ["Ga", 0.5, 0.0, 0.2278], ["Ga", 0.6667, 0.3333, 0.2278], ["Ga", 0.8333, 0.6667, 0.2278], ["Ga", 0.8333, 0.1667, 0.2278], ["N", 0.1667, 0.6667, 0.2419], ["N", 0.3333, 1.0, 0.2419], ["N", 0.1667, 0.1667, 0.2419], ["N", 0.3333, 0.5, 0.2419], ["N", 0.5, 0.8333, 0.2419], ["N", 0.5, 0.3333, 0.2419], ["N", 0.6667, 0.6667, 0.2419], ["N", 0.8333, 1.0, 0.2419], ["N", 0.6667, 0.1667, 0.2419], ["N", 0.8333, 0.5, 0.2419], ["N", 0.0, 0.8333, 0.2419], ["N", 1.0, 0.3333, 0.2419], ["H", 0.3333, 1.0, 0.2642], ["H", 0.1667, 0.1667, 0.2642], ["H", 0.3333, 0.5, 0.2642], ["H", 0.5, 0.8333, 0.2642], ["H", 0.6667, 0.6667, 0.2642], ["H", 0.6667, 0.1667, 0.2642], ["H", 0.8333, 0.5, 0.2642], ["H", 0.0, 0.8333, 0.2642], ["H", 1.0, 0.3333, 0.2642], ["N", 0.1363, 0.37, 0.7583], ["Ti", 0.4615, 0.6264, 0.6759], ["O", 0.1229, 0.2135, 0.8633], ["O", 0.8146, 0.4326, 0.7116], ["O", 0.9156, 0.0532, 0.9046], ["N", 0.8616, 0.5645, 0.8135], ["N", 0.0216, 0.3267, 0.9035], ["Al", 0.9439, 0.8674, 0.756], ["N", 0.2892, 0.0256, 0.6974], ["Al", 0.2312, 0.1712, 0.8853], ["O", 0.1294, 0.9701, 0.752], ["O", 0.9432, 0.9465, 0.9606], ["O", 0.3622, 0.6206, 0.7606], ["O", 0.3529, 0.1992, 0.6528], ["N", 0.2003, 0.3679, 0.9544], ["Ti", 0.3584, 0.8172, 0.8865], ["O", 0.2901, 0.602, 0.6551], ["O", 0.4523, 0.7012, 0.8152], ["N", 0.161, 0.1176, 0.9235], ["O", 0.6395, 0.8497, 0.7578], ["Al", 0.7085, 0.3685, 0.8926], ["N", 0.1201, 0.8575, 0.8069], ["O", 0.6626, 0.2077, 0.9057], ["Al", 0.9713, 0.149, 0.6724], ["O", 0.1082, 0.5494, 0.7123], ["O", 0.6595, 0.4291, 0.7588], ["Al", 0.5088, 0.8408, 0.9466], ["N", 0.8517, 0.1539, 0.9555], ["O", 0.0052, 0.5682, 0.9589], ["O", 0.1697, 0.6562, 0.9061], ["O", 0.374, 0.7934, 0.7016], ["O", 0.4922, 0.2505, 0.8007], ["N", 0.6653, 0.1693, 0.7587], ["Ti", 0.7887, 0.9394, 0.933], ["O", 0.008, 0.4862, 0.8557], ["Al", 0.6443, 0.0131, 0.845], ["O", 0.2979, 0.4981, 0.705], ["Al", 0.2068, 0.1131, 0.677], ["Al", 0.349, 0.5544, 0.9442], ["N", 0.4855, 0.5112, 0.9548], ["Al", 0.3335, 0.7659, 0.8176], ["O", 0.4966, 0.515, 0.6547], ["O", 0.5955, 0.8113, 0.6569], ["Ti", 0.0276, 0.2257, 0.934], ["Al", 0.7012, 0.0338, 0.748], ["Al", 0.6729, 0.3084, 0.7351], ["O", 0.9138, 0.6923, 0.7547], ["Ti", 0.4971, 0.1889, 0.674], ["Al", 0.2319, 0.897, 0.7732], ["O", 0.4348, 0.7019, 0.9157], ["Al", 0.0331, 0.4896, 0.8936], ["N", 0.376, 0.3249, 0.9015], ["Al", 0.4939, 0.2138, 0.8389], ["N", 0.979, 0.4763, 0.6579], ["Al", 0.9609, 0.183, 0.877], ["N", 0.1852, 0.8776, 0.9575], ["Al", 0.8885, 0.7821, 0.8861], ["O", 0.529, 0.2447, 0.7111], ["Ti", 0.1161, 0.4398, 0.6796], ["N", 0.0275, 0.0026, 0.6616], ["Al", 0.2455, 0.4937, 0.7867], ["O", 0.0077, 0.2789, 0.7005], ["O", 0.6575, 0.4818, 0.9126], ["N", 0.8431, 0.8311, 0.7927], ["O", 0.3494, 0.6933, 0.9641], ["O", 0.8716, 0.107, 0.7649], ["O", 0.6458, 0.818, 0.9631], ["Al", 0.6446, 0.9836, 0.6724], ["O", 0.1844, 0.5962, 0.8066], ["Al", 0.5304, 0.4494, 0.8839], ["Al", 0.8197, 0.5401, 0.7751], ["O", 0.3567, 0.9524, 0.9077], ["O", 0.6639, 0.3433, 0.6562], ["O", 0.2752, 0.8245, 0.8501], ["Al", 0.4519, 0.5528, 0.8295], ["Ti", 0.2889, 0.6573, 0.7292], ["O", 0.9336, 0.4763, 0.7628], ["Al", 0.0037, 0.819, 0.6703], ["O", 0.7885, 0.6135, 0.9606], ["N", 0.9429, 0.306, 0.8042], ["Ti", 0.9408, 0.7783, 0.8209], ["N", 0.6161, 0.3757, 0.8588], ["Al", 0.8285, 0.4871, 0.945], ["O", 0.9828, 0.6991, 0.6982], ["Al", 0.5177, 0.1016, 0.7872], ["Ti", 0.9906, 0.4888, 0.8179], ["Ti", 0.0103, 0.6247, 0.7312], ["O", 0.1679, 0.8324, 0.6553], ["O", 0.3803, 0.0642, 0.7598], ["O", 0.3834, 0.1722, 0.9601], ["Ti", 0.3277, 0.2875, 0.9389], ["O", 0.8799, 0.4835, 0.9076], ["Ti", 0.2924, 0.1142, 0.7331], ["Al", 0.66, 0.6134, 0.9368], ["O", 0.1236, 0.2969, 0.6538], ["Al", 0.5694, 0.739, 0.8871], ["O", 0.0547, 0.1175, 0.809], ["O", 0.6814, 0.9754, 0.7104], ["O", 0.5699, 0.667, 0.708], ["Al", 0.2523, 0.3561, 0.731], ["N", 0.3009, 0.1323, 0.8487], ["O", 0.1871, 0.7467, 0.7482], ["O", 0.8002, 0.6842, 0.8548], ["Al", 0.6838, 0.1437, 0.9393], ["O", 0.867, 0.8787, 0.7241], ["N", 0.5856, 0.5527, 0.8044], ["Al", 0.0734, 0.9421, 0.9389], ["O", 0.6472, 0.9652, 0.9214], ["N", 0.8075, 0.1092, 0.6562], ["O", 0.2919, 0.4022, 0.8152], ["Al", 0.2035, 0.2219, 0.8294], ["Al", 0.365, 0.0118, 0.9449], ["O", 0.2121, 0.2087, 0.7085], ["O", 0.6926, 0.9505, 0.8124], ["O", 0.7196, 0.3218, 0.9605], ["Al", 0.6936, 0.8236, 0.7216], ["Al", 0.3197, 0.8926, 0.6799], ["O", 0.0324, 0.885, 0.8598], ["Ti", 0.8916, 0.111, 0.8075], ["O", 0.8312, 0.1203, 0.8502], ["N", 0.5138, 0.0047, 0.9602], ["N", 0.7325, 0.7665, 0.9091], ["Ti", 0.6535, 0.7808, 0.794], ["O", 0.8555, 0.6705, 0.6533], ["O", 0.5668, 0.1055, 0.8288], ["N", 0.5068, 0.5794, 0.8665], ["O", 0.3861, 0.9052, 0.793], ["Al", 0.6986, 0.531, 0.8338], ["Al", 0.1981, 0.9366, 0.8428], ["Ti", 0.8439, 0.5027, 0.6742], ["O", 0.9999, 0.787, 0.9157], ["N", 0.495, 0.0171, 0.6605], ["Al", 0.1016, 0.717, 0.9343], ["Al", 0.5078, 0.3931, 0.7792], ["O", 0.3693, 0.3231, 0.7528], ["Ti", 0.9523, 0.3087, 0.7624], ["N", 0.5289, 0.8668, 0.8688]]}, "definitions": "The barrier for holes is the channel's valence edge less the insulator's, and that for electrons is the insulator's conduction edge less the channel's. By our own rule, the glass's valence edge passes over one filled level for every 20 anions, which in oxides usually puts it 0.2 to 0.7 eV under the highest, and with nitrogen can put it further. Its conduction edge passes over up to as many empty levels that are spread over fewer than ten atoms.", "run_times": ["r²SCAN and HSE06 on the channel's crystal (4 atoms): 11 s on 16 vCPUs (Intel Xeon).", "melt, quench and vibrations of the glass with PET-MAD, 6 runs (122 atoms): 1,726 to 3,180 s each on 4 vCPUs (AMD EPYC).", "r²SCAN relaxation of the glass in the DFT code, 6 runs (122 atoms): 132 to 579 s each on 16 vCPUs (AMD EPYC, Intel Xeon).", "levels of the glass in the DFT code, once with HSE06 and twice with dielectric-dependent PBE0, 6 runs (122 atoms): 209 to 655 s each on 16 vCPUs (AMD EPYC, Intel Xeon).", "melt and quench of the insulator on the channel with PET-MAD, 10 runs (305 atoms): 1,195 to 13,867 s each on 16 vCPUs (AMD EPYC, Intel Xeon).", "r²SCAN relaxation of the stack in the DFT code, 10 runs (395 atoms): 395 to 746 s each on 16 vCPUs (AMD EPYC, Intel Xeon)."]}